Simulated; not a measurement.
{"formula": "Ta2V4C3P3", "space_group": "C2/c", "property": "optical response and colour of a metal", "method": {"name": "r²SCAN", "program": "dft", "known_error": "In our tests on 21 metals, its reflectance near 633 nm missed the measured one by 4 percentage points in the median, but by 19 to 28 in copper, TiN and AuAl₂, and in an earlier test by 38 in VN."}, "notes": ["The spectrum is that of independent particles, without local fields or spin–orbit coupling. The free electrons' damping isn't calculated, but taken as 0.1 eV. The transitions between bands are smeared by 0.1 eV, and their lifetimes, which would smooth peaks and dips, are left out.", "A reflectance is a flat surface's at normal incidence, and the colour is that of its mirror reflection in daylight. They and ε are means over polarisations. The film is free-standing and has that mean ε, and the sunlight is AM1.5G. The sphere is far smaller than the wavelength, and a value for a range is a mean over photon energy.", "The lowest plasmon is taken as the first energy at which ε₁ rises through zero with an ε₂ under 2, or under 5 if that zero is sharp. The strongest peak of energy loss can lie far higher. Over 8 eV ε₁ often grazes zero, so the plasmon can be many eV wide, and another zero could have counted. Its energy hasn't been tested against measurement."], "values": {"unscreened_plasma_energy_of_free_electrons_eV": 3.37, "least_unscreened_plasma_energy_over_polarisations_eV": 3.23, "polarisation_of_plasmon_and_onset": "none, as they are those of the mean ε", "lowest_plasmon_eV": 22.51, "interband_onset_eV": null, "reflectance_percent": {"450 nm": 47, "550 nm": 51, "633 nm": 52, "650 nm": 53}, "permittivity_at_633_nm": {"ε1": 2.5, "ε2": 21}, "interband_ε2": {"0.5 eV": 56, "0.75 eV": 45, "1 eV": 36, "1.25 eV": 26, "1.5 eV": 26, "2 eV": 20, "3 eV": 15, "5 eV": 12}, "colour_CIELAB": {"L*": 76, "a*": 1, "b*": 3, "C*": 3}, "sunlight_absorbed_by_an_opaque_piece_percent": 45, "daylight_through_a_10_nm_film_percent": 24, "width_of_hyperbolic_range_eV": 0.0, "absorption_of_a_small_sphere_in_water_um2_per_um3": {"400 to 700 nm": 12, "700 to 1350 nm": 5.1}, "mean_interband_ε2_from_800_to_2500_nm": 36}, "structure": {"cell": {"a": 9.453, "b": 5.458, "c": 11.514, "beta": 105.85}, "sites": [["Ta", "8f", 0.0504, 0.0844, 0.8969], ["V", "8f", 0.1155, 0.4213, 0.0961], ["V", "8f", 0.2158, 0.4139, 0.4037], ["C", "4c", 0.25, 0.25, 0], ["C", "8f", 0.0846, 0.2538, 0.5], ["P", "4e", 0, 0.5619, 0.25], ["P", "8f", 0.1774, 0.0944, 0.2501]], "relaxed_in": "r²SCAN", "starting_structure": "a calculated one from the Open Quantum Materials Database"}, "ground_state": {"method": "r²SCAN", "program": "dft", "energy_above_hull_meV_per_atom": 23, "magnetic_order": "none"}, "notes_on_the_results": {"notes": ["The free electrons' plasma energy is 3.37 eV (3.6 at 6° from c, 3.3 nearly perpendicular to the bc plane and 3.2 along b). The mean ε₁ first rises through zero at 1.21 eV, but with an ε₂ of 27 that is too damped to count as a plasmon. The lowest zero that is sharp, or has little loss, is the plasmon at 22.51 eV.", "The mean ε₂ of the transitions between bands is already over 1 at 0.3 eV, the lowest energy that is looked at, so no onset is given. A clear window, in which it stays under 1 just above the plasmon, is looked for only where the plasmon lies under 5 eV.", "At 633 nm, by axis, ε is −3.2 + 26i nearly perpendicular to the ab plane, 5.3 + 18i along b and 5.4 + 17i at 5° from a. Depending on the polarisation, the reflectance runs from 47 to 60%, a contrast of 13 points.", "The absorption of a small sphere of it in water has no strong, clear peak between 0.5 and 5 eV, but rises to 40 μm² per μm³ by 5 eV. The sphere's plasmon needs ε₁ near −3.5 and a small ε₂.", "From 1.43 eV to 3.86 eV, ε₁ is negative for one polarisation and positive for another, and that is the widest of several such stretches. But to count as hyperbolic it has to be larger in size than ε₂ in both, and no such range is 0.05 eV wide. Within that stretch it comes nearest at 2.64 eV, where ε is −4.8 + 18i perpendicular to the ab plane and 7.3 + 14i along a."]}, "run_times": {"this_property": ["r²SCAN single point with independent-particle optics (24 atoms, 240 k-points, 120-point k-mesh for the optics, 260 bands, k·p interpolation between the k-points): 72 s on 16 vCPUs (AMD EPYC)."]}}